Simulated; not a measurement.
{"formula": "LaVI5O16", "space_group": "P2_1/c", "property": "a calculation that gave no result", "of": "relaxed structure and ground state", "method": {"name": "vdW-DF-cx", "program": "VASP 6.6.1", "in_general": "The crystal is relaxed with density functional theory in VASP, a plane-wave PAW code, using vdW-DF-cx, a nonlocal van der Waals functional, with spin. DFT starts from a learned potential's guess (PET-MAD or PET-OMat) where that lies near the starting structure, and from the starting structure too where the guess goes far. A few collinear magnetic orders are tried wherever a moment survives, and the relaxation keeps the starting symmetry unless such an order lowers it. All this is at 0 K, for perfectly ordered crystals, without zero-point energy, spin–orbit coupling or a Hubbard U. VASP gives the energies, forces and stresses, and our own optimiser moves the atoms and the cell, with the stress corrected for the finite cutoff."}, "notes": ["Its times may leave out other runs that it had begun."], "structure": {"relaxed_in": null, "starting_structure": "a measured one from the Crystallography Open Database", "before_relaxation": {"space_group": "P2_1/c", "cell": {"a": 7.562, "b": 18.102, "c": 12.624, "beta": 124.26}, "sites": [["La", "4e", 0.0119, 0.2338, 0.2602], ["V", "4e", 0.4961, 0.5013, 0.7682], ["I", "4e", 0.0297, 0.5051, 0.2408], ["I", "4e", 0.1288, 0.6293, 0.5518], ["I", "4e", 0.3129, 0.3264, 0.1024], ["I", "4e", 0.3457, 0.6629, 0.0658], ["I", "4e", 0.4579, 0.1247, 0.0631], ["O", "4e", 0.0091, 0.0928, 0.2105], ["O", "4e", 0.0487, 0.1763, 0.4525], ["O", "4e", 0.0943, 0.0515, 0.8741], ["O", "4e", 0.1725, 0.6612, 0.8931], ["O", "4e", 0.2021, 0.6964, 0.4763], ["O", "4e", 0.2177, 0.6822, 0.6935], ["O", "4e", 0.25, 0.1943, 0.9741], ["O", "4e", 0.267, 0.2214, 0.7094], ["O", "4e", 0.2819, 0.0786, 0.6346], ["O", "4e", 0.3116, 0.5223, 0.3], ["O", "4e", 0.318, 0.5646, 0.0859], ["O", "4e", 0.3306, 0.5186, 0.8061], ["O", "4e", 0.3479, 0.0881, 0.1507], ["O", "4e", 0.3518, 0.6863, 0.3128], ["O", "4e", 0.359, 0.57, 0.6107], ["O", "4e", 0.3959, 0.1667, 0.412]]}}, "notes_on_the_results": {"notes": ["It was stopped before it finished."]}, "run_times": {"this_calculation": ["The learned potential PET-OMat, first guess at the structure, which DFT may not use (92 atoms): 17 s on 4 vCPUs (Intel Xeon).", "VASP, vdW-DF-cx single point, 10 runs (92 atoms): from 21 min (4 k-points, spin-polarised, light settings) to 4.0 h (32 k-points, spin-polarised) on 32 vCPUs, summing to 16 h.", "The learned potential PET-OMat, finite-difference Hessian to precondition DFT's relaxation, 3 runs (92 atoms): 37 to 56 s each on 4 vCPUs (AMD EPYC), summing to 2.4 min.", "VASP, vdW-DF-cx relaxation, 3 runs (92 atoms, spin-polarised): from 1.7 h (4 k-points, 3 steps) to 5.4 h (4 k-points, 9 steps) on 32 vCPUs (AMD EPYC), summing to 11 h.", "VASP, vdW-DF-cx single point with band energies, unfinished (92 atoms, 16 k-points, spin-polarised): 10 h on 32 vCPUs (Intel Xeon).", "Together these used 1177 vCPU-hours."]}}